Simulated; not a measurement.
{"material": "amorphous Si₄₉Y₃₀Al₂₁ oxynitride with 32% N", "nominal_atomic_percent": {"Al": 8.39, "N": 19.22, "O": 40.85, "Si": 19.57, "Y": 11.98}, "how_its_cells_were_made": "The learned potential PET-MAD-S 1.6 cooled 6 melts of about 100 atoms (starting temperature 3600 to 4500 K) at 80 to 98 K/ps, with its pressure corrected to DFT's, to 45% of their starting temperature, and then to 300 K in a few ps. VASP, in r²SCAN+rVV10 without spin, then relaxed each glass's atoms and volume at 0 K. Springs kept the hot anions from pairing. So fast a quench leaves more disorder than a real glass has, and the composition may really crystallise or unmix.", "cell": "Number 1 of 6. One cell's values scatter about the glass's.", "atoms_in_the_cell": {"Al": 9, "N": 19, "O": 41, "Si": 19, "Y": 12}, "structure": {"method": "A learned potential's quench, last relaxed in r²SCAN+rVV10 by our DFT code.", "cubic_cell_side_angstrom": 10.662, "positions_angstrom": {"Al": [[5.29, 8.86, 0.31], [1.07, 6.49, 7.81], [1.1, 2.67, 3.53], [8.73, 2.22, 8.86], [6.86, 3.02, 4.8], [3.72, 8.7, 8.66], [8.43, 8.3, 0.62], [2.0, 0.21, 5.26], [8.94, 6.79, 8.64]], "N": [[6.05, 10.06, 4.26], [9.9, 9.19, 0.08], [10.5, 5.98, 9.11], [1.79, 8.0, 8.51], [7.07, 2.91, 2.8], [5.99, 4.95, 9.76], [0.26, 8.21, 3.67], [1.0, 3.85, 5.04], [2.41, 3.97, 2.7], [8.32, 0.52, 9.43], [8.75, 8.55, 8.22], [0.35, 6.76, 6.09], [5.97, 1.76, 5.92], [5.69, 7.11, 0.92], [1.56, 0.75, 3.54], [8.13, 1.28, 4.51], [0.12, 10.51, 8.27], [5.26, 7.26, 3.69], [4.86, 4.87, 2.25]], "O": [[7.31, 7.51, 6.11], [0.92, 1.09, 0.49], [1.3, 2.26, 8.91], [2.17, 5.05, 7.37], [4.45, 2.08, 8.8], [3.31, 5.17, 4.91], [3.64, 8.41, 10.42], [1.21, 1.34, 6.31], [4.52, 7.74, 7.48], [1.04, 3.74, 0.52], [1.33, 9.34, 6.06], [3.01, 6.91, 2.21], [7.31, 10.22, 6.66], [8.03, 6.88, 10.23], [7.61, 5.04, 1.13], [1.85, 9.51, 1.56], [5.11, 9.97, 9.45], [8.08, 5.38, 7.91], [4.17, 2.48, 4.02], [7.13, 9.44, 0.41], [2.76, 5.44, 10.61], [5.5, 4.7, 7.3], [9.51, 5.83, 3.77], [6.27, 1.27, 0.44], [7.96, 4.29, 5.17], [9.79, 2.4, 7.5], [3.61, 0.79, 1.71], [9.4, 9.1, 5.66], [5.17, 9.47, 1.97], [5.58, 4.39, 4.59], [7.21, 2.95, 8.51], [0.17, 6.48, 1.69], [2.79, 10.28, 8.24], [3.44, 3.09, 6.45], [8.49, 7.69, 2.26], [9.63, 2.88, 10.22], [3.64, 0.52, 5.75], [3.62, 3.09, 0.27], [10.05, 2.43, 2.84], [8.45, 0.72, 1.72], [3.45, 9.51, 3.73]], "Si": [[8.49, 1.95, 3.01], [5.05, 8.94, 3.53], [6.74, 4.53, 8.29], [4.12, 4.17, 3.65], [8.15, 8.76, 6.65], [0.54, 2.42, 10.39], [9.48, 9.8, 9.18], [0.44, 1.45, 7.66], [4.61, 6.58, 2.2], [7.61, 0.35, 0.32], [4.3, 1.94, 5.63], [2.67, 10.45, 2.6], [9.87, 7.16, 2.9], [2.35, 4.22, 5.96], [6.69, 6.06, 0.15], [6.93, 0.38, 5.26], [1.43, 9.47, 7.82], [0.11, 8.27, 5.37], [2.63, 4.19, 1.01]], "Y": [[1.75, 7.58, 0.26], [5.91, 3.43, 0.81], [9.83, 5.06, 0.28], [5.56, 0.93, 2.7], [9.79, 4.77, 5.97], [5.35, 6.56, 6.01], [6.06, 0.84, 8.22], [7.22, 5.46, 3.36], [3.8, 4.18, 8.8], [10.59, 10.41, 2.01], [3.27, 0.85, 10.14], [1.57, 6.03, 3.68]]}}, "density": {"method": "The volume that VASP's r²SCAN+rVV10 gave after the learned potential's quench.", "known_error": "It was 4% from the measured density (root mean square) in 45 oxide glasses and dense films.", "g_per_cm3": 3.79}, "thermal_conductivity": {"method": "Calculated by the harmonic theory of Allen and Feldman, in r²SCAN+rVV10 without spin, by our plane-wave PAW DFT code. That relaxed the cell's atoms again at its volume, to 0.003 eV/Å, and found its force constants by perturbation theory, at 500 eV and Γ. They were interpolated to 4×4×4 wavevectors, with the long-ranged forces of the Born charges. A mode's diffusivity sums its couplings to the others by the heat flux, and we gave that sum's delta function a Gaussian's standard deviation of 1.4 meV, which is four spacings of the lower half of the modes. The modes have Bose–Einstein statistics, and the structure is frozen at every temperature. Anharmonicity, the long free paths of sound waves, any electrons' heat and a film's interfaces are left out.", "known_error": "It usually reads low, and it failed its check on films. For about 55 bulk oxide glasses at room temperature, it gave a median 0.8 of the measured value, and 0.65 to 1.1 for eight in ten. About a quarter of those were measured as diffusivities, which we multiplied by our own heat capacities. For 19 oxide and nitride films the median was 0.8 too, but that range was 0.5 to 1.6, and it predicted the changes between one laboratory's films no better than assuming none. In–Zn and In–Ga–Zn oxides read 0.45 to 0.75, and no oxide of Hf or Zr could be checked. Other temperatures are nearly unchecked, and the cold values can be much lower still, as Si₃N₄'s was at 100 K.", "at_300_k_w_per_m_k": 0.877, "along_x_y_and_z_at_300_k_w_per_m_k": [0.904, 0.877, 0.849], "by_temperature_w_per_m_k": {"100 K": 0.398, "150 K": 0.579, "200 K": 0.711, "250 K": 0.806, "300 K": 0.877, "400 K": 0.969, "500 K": 1.02, "600 K": 1.06}}, "dielectric_response": {"method": "Perturbation theory in r²SCAN+rVV10 by our DFT code, on a shifted 2×2×2 mesh, with the ions' part from the harmonic modes at Γ. One soft mode can dominate that part in a cell.", "known_error": "These weren't themselves checked against measurements. In 356 oxide cells both constants were a median 2% above those of a method in VASP, whose static constant erred by about 25% against measured oxides. That one was 1.6 to 1.8 times too high for five of nine films with much La or Zr, and only 0.4 to 0.6 of the four highest measured constants, those of Nb₂O₅, SrTa₂O₆, LaLuO₃ and a bismuth borate.", "electronic_dielectric_constant": 3.59, "static_dielectric_constant": 11.6, "mean_born_charges_e": {"Al": 2.77, "N": -2.38, "O": -2.05, "Si": 3.17, "Y": 3.67}}, "run_times": ["r²SCAN+rVV10 relaxation, perturbation theory with a field and Allen–Feldman sums in our DFT code (100 atoms): 445 s on 16 vCPUs (AMD EPYC)."]}